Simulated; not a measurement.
{"formula": "ScCrO2Br2", "space_group": "Pmm2", "property": "electric field gradients and quadrupole couplings", "method": {"name": "r²SCAN+U+rVV10 (U = 1 eV on Cr)", "program": "dft", "known_error": "In our tests on 74 crystals, none a known magnet or with a U, 83 quadrupole couplings lay typically 10% from the measured ones, but small ones can be far off, and in four salts with nearly degenerate d orbitals Fe's Mössbauer splittings were mostly 1.6 to 3 times too large."}, "notes": ["The gradients are for atoms at rest. Vzz is the tensor's principal value of largest size. A coupling is the size of eQVzz/h, for the isotope's tabulated quadrupole moment Q (Stone, IAEA, INDC(NDS)-0833, 2021). A site's number counts its element's sites in the structure's order.", "The gradients are those of the magnetic state, whose order, uneven filling of the orbitals or slight distortion can give a site a gradient or an asymmetry that the structure's symmetry forbids. Where it makes a site's atoms differ, the largest is given. An NQR line leaves out the hyperfine field of that order, which would split it.", "The remaining notes are on the crystal's structure and ground state.", "In our tests on oxides, the gap in r²SCAN with a U missed measured ones by 0.5 eV on average, and was about as often too wide as too narrow.", "r²SCAN+U+rVV10 can choose the wrong magnetic order, or give one to a crystal that really has none."], "caution": "Some of these results are doubtful; see the notes after them.", "structure": {"cell": {"a": 3.42, "b": 3.917, "c": 8.402}, "sites": [["Sc", "1a", 0, 0, 0], ["Cr", "1d", 0.5, 0.5, 0.2065], ["O", "1b", 0, 0.5, 0.0674], ["O", "1c", 0.5, 0, 0.1507], ["Br", "1b", 0, 0.5, 0.4215], ["Br", "1c", 0.5, 0, 0.7613]], "relaxed_in": "r²SCAN+U+rVV10 (U = 1 eV on Cr)", "starting_structure": "a calculated one from the Open Quantum Materials Database"}, "values": {"sites": {"Sc": {"Vzz_1e21_V_per_m2": -3.14, "asymmetry": 0.45, "isotope": "45Sc", "quadrupole_coupling_size_MHz": 16.7, "highest_NQR_line_MHz": 3.51}, "Cr": {"Vzz_1e21_V_per_m2": -2.65, "asymmetry": 0.32, "isotope": "53Cr", "quadrupole_coupling_size_MHz": 9.6, "highest_NQR_line_MHz": 4.88}, "O1": {"Vzz_1e21_V_per_m2": 4.8, "asymmetry": 0.4, "isotope": "17O", "quadrupole_coupling_size_MHz": 2.97, "highest_NQR_line_MHz": 0.865}, "O2": {"Vzz_1e21_V_per_m2": 4.47, "asymmetry": 0.68, "isotope": "17O", "quadrupole_coupling_size_MHz": 2.77, "highest_NQR_line_MHz": 0.773}, "Br1": {"Vzz_1e21_V_per_m2": -25.7, "asymmetry": 0.14, "Vzz_axis": "along b", "isotope": "79Br", "quadrupole_coupling_size_MHz": 191, "highest_NQR_line_MHz": 96.1}, "Br2": {"Vzz_1e21_V_per_m2": -6.54, "asymmetry": 0.96, "Vzz_axis": "along b", "isotope": "79Br", "quadrupole_coupling_size_MHz": 48.8, "highest_NQR_line_MHz": 27.9}}}, "ground_state": {"method": "r²SCAN+U+rVV10", "program": "dft", "energy_above_hull_meV_per_atom": 58, "magnetic_order": "ferromagnetic", "kind_of_order_is_decided_in_this_method": false}, "notes_on_the_results": {"notes": ["By Löwdin's projections, Br1's p orbital along the axis of Vzz holds 1.93 electrons, and the two across it 1.70 each on average; Br2's p orbital along the axis of Vzz holds 1.87 electrons, and the two across it 1.78 each on average. These counts move charge from anions to cations, so they compare only between sites with like neighbours, and to about 0.03 electron. In our tests such counts followed large changes of a gradient, but not always those of about 10%.", "Where the asymmetry is near 1, Vzz's sign and axis say little.", "The remaining notes are on the crystal's structure and ground state.", "The magnetic order is undecided, since the lowest states are too close to rank with confidence.", "The gap depends on the order: in r²SCAN+U+rVV10 and on the same k-points, another state, with opposed spins and no net moment, has a gap that is 0.07 eV wider."]}, "run_times": {"this_property": ["r²SCAN+U+rVV10 single point with electric field gradients (6 atoms, 360 k-points, spin-polarised): 75 s on 4 vCPUs (Intel Xeon).", "r²SCAN+U+rVV10 single point (6 atoms, 360 k-points, spin-polarised): 56 s on 4 vCPUs (Intel Xeon).", "Together these used 8.7 vCPU-minutes."]}}